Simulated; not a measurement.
{"formula": "Rb2CdU2Se6", "space_group": "C2/m", "property": "electric field gradients and quadrupole couplings", "method": {"name": "r²SCAN+rVV10", "program": "dft", "known_error": "In our tests on 74 crystals, none a known magnet or with a U, 83 quadrupole couplings lay typically 10% from the measured ones, but small ones can be far off, and in four salts with nearly degenerate d orbitals Fe's Mössbauer splittings were mostly 1.6 to 3 times too large."}, "notes": ["The gradients are for atoms at rest. Vzz is the tensor's principal value of largest size. A coupling is the size of eQVzz/h, for the isotope's tabulated quadrupole moment Q (Stone, IAEA, INDC(NDS)-0833, 2021). A site's number counts its element's sites in the structure's order.", "Spin–orbit coupling is left out, which can move the gradients at and beside U. In our tests it moved some heavy elements' by next to nothing, and Bi's in Bi₂Se₃ by over half.", "The gradients are those of the magnetic state, whose order, uneven filling of the orbitals or slight distortion can give a site a gradient or an asymmetry that the structure's symmetry forbids. Where it makes a site's atoms differ, the largest is given. An NQR line leaves out the hyperfine field of that order, which would split it.", "The remaining notes are on the crystal's structure and ground state.", "A partly filled 5f shell has several states in r²SCAN, and a calculation can end in one that is up to 0.1 eV per atom above the lowest, with another gap and another ranking of the magnetic orders.", "The ground state's moments on uranium are the spins alone, without the orbital moments that spin–orbit coupling brings. The real moments on uranium, and their order, may be quite different, or they may vanish.", "r²SCAN puts the filled 5f levels of uranium too high and the empty ones too low, which can close a gap, and then makes its magnetic order unreliable.", "The ground state's two gaps alone don't show whether spin–orbit coupling has inverted the bands.", "r²SCAN+rVV10 can give a metal moments that are too large, or that the real one lacks, and can choose the wrong order."], "caution": "Some of these results are doubtful; see the notes after them.", "structure": {"cell": {"a": 7.123, "b": 12.393, "c": 8.413, "beta": 105.8}, "sites": [["Rb", "4g", 0, 0.1621, 0], ["Cd", "2c", 0, 0, 0.5], ["U", "4h", 0, 0.3336, 0.5], ["Se", "4i", 0.276, 0, 0.3058], ["Se", "8j", 0.2339, 0.1708, 0.6958]], "relaxed_in": "r²SCAN+rVV10", "starting_structure": "a calculated one from the Alexandria database"}, "values": {"sites": {"Rb": {"Vzz_1e21_V_per_m2": -4.91, "asymmetry": 0.19, "Vzz_axis": "at 44° to its shortest bond (to Se)", "isotope": "87Rb", "quadrupole_coupling_size_MHz": 15.9, "highest_NQR_line_MHz": 7.98}, "Cd": {"Vzz_1e21_V_per_m2": -1.84, "asymmetry": 0.78}, "U": {"Vzz_1e21_V_per_m2": null}, "Se1": {"Vzz_1e21_V_per_m2": 8.08, "asymmetry": 0.04}, "Se2": {"Vzz_1e21_V_per_m2": 7.16, "asymmetry": 0.01}}}, "ground_state": {"method": "r²SCAN+rVV10", "program": "dft", "energy_above_hull_meV_per_atom": 26, "magnetic_order": "ferromagnetic", "kind_of_order_is_decided_in_this_method": false}, "notes_on_the_results": {"notes": ["In 10²¹ V/m², Vzz comes out as +1.02 (asymmetry 0.84) at U. That isn't given as a value, since the f shell may be partly filled, and this calculation can't be relied on for which of its orbitals are filled.", "At Cd, Se1 and Se2, a coarser mesh of k-points may change the gradient by up to a quarter, or by 0.04 × 10²¹ V/m² where it is small.", "Where the asymmetry is near 1, Vzz's sign and axis say little.", "The remaining notes are on the crystal's structure and ground state.", "The magnetic order is undecided, since the lowest states are too close to rank with confidence."]}, "run_times": {"this_property": ["r²SCAN+rVV10 single point with electric field gradients, 2 runs (11 atoms, spin-polarised): 94 s (240 k-points) and 3.9 min (567 k-points) on 16 vCPUs (Intel Xeon)."]}}